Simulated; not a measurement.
{"step": "AlH3Cl* → AlH3* + Cl*", "face": "Cu(111)", "about": "Part of a network of reactions for the thermal atomic layer deposition of Cu on itself. The slab was cut from the crystal at rev-vdW-DF2's lattice (a = 3.608 Å), and is 6.2 Å thick, with its lowest 50% of atoms held. In rev-vdW-DF2's tests of this slab with Cl, CO and an adatom, a finer k-mesh than the energies' moved an energy of adsorption by up to 0.02 eV (1.4%), a wider cell (where the site was the same) by 0.03 eV (2.2%), and more held layers by 0.04 eV (3.0%), where the percentages are of those energies' mean size.", "method": "Plane-wave PAW DFT in our DFT code. rev-vdW-DF2 made the structures and vibrations, from starts that learned potentials proposed, and r²SCAN+rVV10, optB88-vdW and RPBE are single points on those structures. optB88-vdW is close kin to rev-vdW-DF2, so their agreement shows little, and RPBE has no dispersion, so it binds large fragments too weakly. A star marks what is adsorbed. Each fragment is alone in its cell on a clean face, where a film that grows is crowded and rough. Energies are electronic, with no zero-point energy unless they say so. The slab is Cu64, with its lowest 32 atoms held, in a cell of 0.90 nm² by 22.5 Å, with a dipole correction. Its k-mesh is 2×2 shifted for structures and 4×4 shifted for energies, which are extrapolated from a Gaussian smearing of 0.2 eV. Each energy had a search for lower electronic states. rev-vdW-DF2's also tested for a magnet, and the other methods have spin only where it found one. Wavenumbers are with the slab held still, so by the reduced mass the stretch of a bond to one of its atoms is too low, by up to about half where that atom is much the lighter. Reactants and products are each at their lowest found, and apart, from runs that aren't among those timed here. Atoms count as bonded within 1.22 times the sum of their covalent radii plus 0.1 Å, and hollows of different stacking aren't told apart.", "search": "The learned potential PET-MAD began 18 scans and 40 guesses with the bonds half made, and refined the lowest, which it also tried at 24 other places. Another learned potential climbed from 32 copies of the lowest tops. DFT tried 2 of the lowest paths, and a lower one may exist. Moves between sites and conformers are taken to be faster than the step. One calculator jumped between all these structures, which is the likely cause of any warning on its trajectory's energy.", "known_errors": ["Against 15 barriers of small molecules on Ru, Rh, Ir and NiAl, derived from measurements (three are those of functionals that match molecular beams, one of them RPBE), the mean absolute error was 0.41 eV (46% of the mean size) in rev-vdW-DF2, 0.50 (55%) in r²SCAN+rVV10, 0.35 (39%) in optB88-vdW and 0.16 (18%) in RPBE. On average rev-vdW-DF2 put the 7 from the gas 0.56 eV (77%) too low, the 5 splittings on the surface 0.29 eV (31%) too low and the 3 recombinations 0.28 eV (22%) too high. In rev-vdW-DF2, 29 differences between them of over 0.2 eV (0.87 on average) were 58% off, and 86% had the right sign. So rev-vdW-DF2 missed our pass mark (0.2 eV and 25%, with differences under 50% off and 85% right in sign). RPBE met it. Trends between faces are barely tested. No measured case had a halogen, a precursor or a large ligand, or was on Mo or a silicide.", "In all 26 whole reactions that were checked against tabulated enthalpies (of metal halides, carbonyls and RuO₄), all four methods put the way from the gaseous precursor to the film too far uphill, by a mean 1.6 to 1.9 eV a molecule (47% to 57% of the mean size). Their spread doesn't show this error, and how it's shared among the steps is unknown.", "A random 162 steps were searched again on PET-MAD alone, about three times as hard and from another seed. In rev-vdW-DF2 its top was over 0.1 eV lower (about 14% of a typical barrier) in 24, and that much higher in 11. Only 10 of the lower ones were converged saddles that lead to the products, and those were at most 0.5 eV lower.", "As a test of the program alone, VASP made r²SCAN+rVV10 single points on the same structures for 1099 steps of smaller fragments without spin. Its barriers differed from our DFT code's by a mean 0.004 eV (0.6% of their mean size), and by at most 0.03."], "outcome": "The top is a saddle that was converged on DFT's forces, with a negative curvature along its mode. DFT relaxations from its two sides gave the structures before and after it. Those could stop at 0.05 eV/Å, so either may be a shelf and no true minimum.", "top_above_the_reactants_eV": {"rev-vdW-DF2": 0.57, "r²SCAN+rVV10": 0.57, "optB88-vdW": 0.59, "RPBE": 0.83, "range": "0.26 eV, 41% of their mean size (0.02 eV without RPBE)"}, "reaction_energy_eV": {"rev-vdW-DF2": 0.42, "r²SCAN+rVV10": 0.35, "optB88-vdW": 0.43, "RPBE": 0.7, "range": "0.35 eV, 74% of their mean size (0.08 eV without RPBE)", "signs": "agree"}, "rates": {"about": "By transition-state theory, at kT/h over the highest in free energy of the top and the two sides, with no tunnelling, diffusion or count of equivalent paths. Where two fragments meet, a constant is per site, and is to be multiplied by both coverages. The adsorbate's atoms vibrate harmonically on a rigid slab, with imaginary modes and those under 50 cm⁻¹ raised to that, which understates the entropy of what is loosely bound.", "°C": [200, 300, 400], "forward": {"rev-vdW-DF2_zero_point_change_to_the_top_eV": -0.05, "rev-vdW-DF2_prefactor_over_the_top_at_300_°C_per_s": "5.2e+12", "log10_rate_constant_per_s": {"rev-vdW-DF2": [7.0, 8.1, 8.8], "r²SCAN+rVV10": [7.1, 8.1, 8.9], "optB88-vdW": [6.9, 8.0, 8.7], "RPBE": [4.3, 5.8, 6.9], "range": [2.8, 2.3, 2.0], "range_without_RPBE": [0.2, 0.1, 0.2]}}, "backward": {"rev-vdW-DF2_zero_point_change_to_the_top_eV": -0.01, "rev-vdW-DF2_prefactor_over_the_top_at_300_°C_per_s": "8.5e+12", "log10_rate_constant_per_s": {"rev-vdW-DF2": [11.4, 11.7, 11.9], "r²SCAN+rVV10": [10.7, 11.1, 11.4], "optB88-vdW": [11.4, 11.7, 11.9], "RPBE": [11.6, 11.8, 12.0], "range": [0.9, 0.7, 0.6], "range_without_RPBE": [0.7, 0.6, 0.5]}}}, "in_rev-vdW-DF2": {"apart": {"AlH3Cl*": "Al to 3 Cu; H to 1 Cu (×3)", "AlH3*": "Al to 3 Cu; H to 1 Cu (×2)", "Cl*": "Cl to 3 Cu"}, "along_the_path": {"before": {"eV_against_the_top_on_the_structures_mesh": -0.38, "parting_Al1–Cl2_Å": 2.23, "bonded": "Al to 2 Cu; Cl to 1 Cu; H to 1 Cu (×2)"}, "top": {"eV_against_the_top_on_the_structures_mesh": 0.0, "parting_Al1–Cl2_Å": 2.84, "bonded": "Al to 3 Cu; Cl to 3 Cu; H to 1 Cu (×2)"}, "after": {"eV_against_the_top_on_the_structures_mesh": -0.02, "parting_Al1–Cl2_Å": 3.27, "bonded": "Al to 3 Cu; Cl to 3 Cu; H to 1 Cu (×2)"}}, "at_the_top": {"bonds_to_the_slab_Å": {"Al1–Cu(s)": [2.49, 2.49, 2.57], "Cl2–Cu(s)": [2.41, 2.53, 2.54], "H3–Cu(s)": [1.62], "H5–Cu(s)": [1.61]}, "own_bonds_Å": {"Al1–Cl2": 2.84, "Al1–H3": 1.77, "Al1–H4": 1.58, "Al1–H5": 1.78}, "bader_charge_e": -0.22, "bader_charges_e": {"Al1": 2.07, "Cl2": -0.56, "H3": -0.53, "H4": -0.67, "H5": -0.53}, "work_function_eV": {"clean": 5.02, "with_it": 5.07}, "d_band_centre_of_the_bonded_atoms_when_clean_eV": -2.44, "largest_move_of_a_slab_atom_Å": 0.1, "wavenumbers_cm-1": "86i 38 117 120 189 231 246 341 467 505 1072 1111 1390 1399 1914", "structure_Å": "Al1 0.00 0.00 2.05; Cl2 2.47 -1.41 2.00; H3 -0.03 1.73 1.67; H4 0.17 -0.10 3.62; H5 -1.52 -0.83 1.66; Cu(s) -1.27 -0.81 0.07; Cu(s) 1.32 -0.76 -0.01; Cu(s) 0.07 1.50 0.07; Cu(s) 2.60 -3.01 0.03; Cu(s) 3.91 -0.75 0.03"}}, "run_times": ["a search for a fragment's poses with the learned potential PET-MAD (69 atoms): 235 s on 16 vCPUs (Intel Xeon).", "a search for a step's saddles with the learned potential PET-MAD (69 atoms): 1,186 s on 16 vCPUs (Intel Xeon).", "rev-vdW-DF2 search for a saddle and its ends in our DFT code, with the learned potential PET-MAD choosing the steps, 2 runs (69 atoms): 253 to 328 s each on 16 vCPUs (AMD EPYC, Intel Xeon).", "rev-vdW-DF2 relaxation of a slab in our DFT code (64 atoms): 33 s on 16 vCPUs (AMD EPYC).", "rev-vdW-DF2 single point on a slab in our DFT code, with a search for lower electronic states, 3 runs (64 to 69 atoms): 61 to 408 s each on 16 vCPUs (AMD EPYC, Intel Xeon).", "r²SCAN+rVV10 single point on a slab in our DFT code, with a search for lower electronic states, 2 runs (64 to 69 atoms): 156 to 183 s each on 16 vCPUs (AMD EPYC).", "optB88-vdW single point on a slab in our DFT code, with a search for lower electronic states, 2 runs (64 to 69 atoms): 51 to 100 s each on 16 vCPUs (AMD EPYC, Intel Xeon).", "RPBE single point on a slab in our DFT code, with a search for lower electronic states, 2 runs (64 to 69 atoms): 39 to 42 s each on 16 vCPUs (AMD EPYC, Intel Xeon).", "searches for saddles and their ends with a learned potential, and not DFT (69 atoms): 17 s on one shared H100.", "rev-vdW-DF2 force constants of an adsorbate by finite differences in our DFT code (69 atoms): 809 s on 16 vCPUs (Intel Xeon)."]}